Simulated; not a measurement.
{"formula": "NbS2Br2", "space_group": "C2/m", "property": "shifts of the vibrations at Γ with pressure", "method": {"name": "harmonic modes at Γ, from force constants by displacements in r²SCAN+rVV10, in cells with 2% less and more volume, with the shape and atoms relaxed", "program": "The DFT code, with our own scripts for the modes and their slopes", "known_error": "In our tests on 14 insulators without moments, half of 62 measured slopes, all under 10 cm⁻¹ per GPa, were met within 0.4, and nine in ten within 1.1."}, "notes": ["A Grüneisen parameter is −d ln ν/d ln V, and a slope is that times the frequency over the bulk modulus, both at zero pressure and 0 K.", "In our tests, two codes' Grüneisen parameters differed by up to 0.15 for lines above 170 cm⁻¹, and mostly by up to 0.4 for those from 90 to 150, and none under 90 was compared. For a line near 90 cm⁻¹ that pressure softens fast, they were −5.9 and −4.4.", "Polar modes are taken at their transverse frequencies.", "The cell's angles change too, so the axes' changes needn't add up to the volume's.", "The remaining notes are on the crystal's structure and ground state.", "The gap in r²SCAN+rVV10 is typically 20 to 30% too narrow, by our tests."], "values": {"highest_mode_slope_cm-1_per_GPa": 2.7, "highest_mode_gruneisen_parameter": 0.1, "least_gruneisen_parameter_of_modes_from_50_cm-1": 0.09, "modes": [{"frequency_cm-1": 69, "symmetry": "Ag", "allowed_in": "Raman", "gruneisen_parameter": 1.4, "slope_cm-1_per_GPa": 4.6, "kinetic_energy_and_motion": "Br 77%, S 23%"}, {"frequency_cm-1": 85, "symmetry": "Bu", "allowed_in": "infrared", "gruneisen_parameter": 0.4, "slope_cm-1_per_GPa": 1.6, "kinetic_energy_and_motion": "Br 72%, S 25%"}, {"frequency_cm-1": 91, "symmetry": "Bg", "allowed_in": "Raman", "gruneisen_parameter": 0.3, "slope_cm-1_per_GPa": 1.4, "kinetic_energy_and_motion": "Br 94%"}, {"frequency_cm-1": 118, "symmetry": "Au", "allowed_in": "infrared", "gruneisen_parameter": 1.2, "slope_cm-1_per_GPa": 6.4, "kinetic_energy_and_motion": "Br 96%"}, {"frequency_cm-1": 122, "symmetry": "Ag", "allowed_in": "Raman", "gruneisen_parameter": 0.3, "slope_cm-1_per_GPa": 1.6, "kinetic_energy_and_motion": "S 65%, Br 35%"}, {"frequency_cm-1": 136, "symmetry": "Bu", "allowed_in": "infrared", "gruneisen_parameter": 0.4, "slope_cm-1_per_GPa": 2.3, "kinetic_energy_and_motion": "S 55%, Br 23%, Nb 22%"}, {"frequency_cm-1": 136, "symmetry": "Bg", "allowed_in": "Raman", "gruneisen_parameter": 0.3, "slope_cm-1_per_GPa": 2.2, "kinetic_energy_and_motion": "Nb 47%, S 32%, Br 21%"}, {"frequency_cm-1": 141, "symmetry": "Au", "allowed_in": "infrared", "gruneisen_parameter": 0.8, "slope_cm-1_per_GPa": 5.4, "kinetic_energy_and_motion": "Br 88%"}, {"frequency_cm-1": 144, "symmetry": "Ag", "allowed_in": "Raman", "gruneisen_parameter": 0.8, "slope_cm-1_per_GPa": 5.6, "kinetic_energy_and_motion": "Br 98%"}, {"frequency_cm-1": 151, "symmetry": "Bg", "allowed_in": "Raman", "gruneisen_parameter": 1.0, "slope_cm-1_per_GPa": 6.9, "kinetic_energy_and_motion": "Br 69%, S 20%"}, {"frequency_cm-1": 158, "symmetry": "Bg", "allowed_in": "Raman", "gruneisen_parameter": 0.2, "slope_cm-1_per_GPa": 1.5, "kinetic_energy_and_motion": "S 37%, Br 32%, Nb 31%"}, {"frequency_cm-1": 164, "symmetry": "Bu", "allowed_in": "infrared", "gruneisen_parameter": 0.6, "slope_cm-1_per_GPa": 4.5, "kinetic_energy_and_motion": "Br 66%, S 26%"}, {"frequency_cm-1": 167, "symmetry": "Ag", "allowed_in": "Raman", "gruneisen_parameter": 0.7, "slope_cm-1_per_GPa": 5.5, "kinetic_energy_and_motion": "Br 84%"}, {"frequency_cm-1": 172, "symmetry": "Bg", "allowed_in": "Raman", "gruneisen_parameter": 0.66, "slope_cm-1_per_GPa": 5.2, "kinetic_energy_and_motion": "Br 81%"}, {"frequency_cm-1": 180, "symmetry": "Bu", "allowed_in": "infrared", "gruneisen_parameter": 0.61, "slope_cm-1_per_GPa": 5.0, "kinetic_energy_and_motion": "Br 36%, Nb 35%, S 28%"}, {"frequency_cm-1": 200, "symmetry": "Au", "allowed_in": "infrared", "gruneisen_parameter": 0.71, "slope_cm-1_per_GPa": 6.6, "kinetic_energy_and_motion": "Br 64%, Nb 22%"}, {"frequency_cm-1": 244, "symmetry": "Au", "allowed_in": "infrared", "gruneisen_parameter": 0.1, "slope_cm-1_per_GPa": 1.1, "kinetic_energy_and_motion": "S 98%; turns S₂ groups"}, {"frequency_cm-1": 247, "symmetry": "Ag", "allowed_in": "Raman", "gruneisen_parameter": 0.33, "slope_cm-1_per_GPa": 3.8, "kinetic_energy_and_motion": "Nb 47%, S 47%"}, {"frequency_cm-1": 304, "symmetry": "Ag", "allowed_in": "Raman", "gruneisen_parameter": 0.1, "slope_cm-1_per_GPa": 1.4, "kinetic_energy_and_motion": "S 99%; turns S₂ groups"}, {"frequency_cm-1": 305, "symmetry": "Bg", "allowed_in": "Raman", "gruneisen_parameter": 0.2, "slope_cm-1_per_GPa": 2.8, "kinetic_energy_and_motion": "S 50%, Nb 48%; stretches Nb–S"}, {"frequency_cm-1": 313, "symmetry": "Au", "allowed_in": "infrared", "gruneisen_parameter": 0.13, "slope_cm-1_per_GPa": 1.9, "kinetic_energy_and_motion": "S 60%, Nb 40%; shifts S₂ groups"}, {"frequency_cm-1": 329, "symmetry": "Bg", "allowed_in": "Raman", "gruneisen_parameter": 0.09, "slope_cm-1_per_GPa": 1.4, "kinetic_energy_and_motion": "Nb 56%, S 44%; stretches Nb–S"}, {"frequency_cm-1": 332, "symmetry": "Ag", "allowed_in": "Raman", "gruneisen_parameter": 0.18, "slope_cm-1_per_GPa": 2.7, "kinetic_energy_and_motion": "S 52%, Nb 48%; stretches Nb–S"}, {"frequency_cm-1": 350, "symmetry": "Bu", "allowed_in": "infrared", "gruneisen_parameter": 0.1, "slope_cm-1_per_GPa": 1.6, "kinetic_energy_and_motion": "S 76%, Nb 24%; stretches Nb–S"}, {"frequency_cm-1": 364, "symmetry": "Bu", "allowed_in": "infrared", "gruneisen_parameter": 0.14, "slope_cm-1_per_GPa": 2.4, "kinetic_energy_and_motion": "S 51%, Nb 48%; stretches Nb–S"}, {"frequency_cm-1": 588, "symmetry": "Bu", "allowed_in": "infrared", "gruneisen_parameter": 0.09, "slope_cm-1_per_GPa": 2.4, "kinetic_energy_and_motion": "S 99%; stretches S–S"}, {"frequency_cm-1": 595, "symmetry": "Ag", "allowed_in": "Raman", "gruneisen_parameter": 0.1, "slope_cm-1_per_GPa": 2.7, "kinetic_energy_and_motion": "S 99%; stretches S–S"}], "bulk_modulus_GPa": 22, "percent_change_of_axes_for_1_percent_of_volume": {"a": 0.22, "b": 0.07, "c": 0.64}}, "structure": {"cell": {"a": 6.593, "b": 11.357, "c": 6.918, "beta": 110.16}, "sites": [["Nb", "4g", 0, 0.1256, 0], ["S", "4i", 0.1419, 0, 0.3131], ["S", "4i", 0.3261, 0, 0.1338], ["Br", "8j", 0.2302, 0.2036, 0.7635]], "relaxed_in": "r²SCAN+rVV10", "starting_structure": "a calculated one from the Materials Project"}, "ground_state": {"method": "r²SCAN+rVV10", "program": "dft", "energy_above_hull_meV_per_atom": 0, "magnetic_order": "none"}, "notes_on_the_results": {"notes": ["A separate calculation of its harmonic spectrum, by frozen waves, found no imaginary mode at its own wavevectors."]}, "run_times": {"this_property": ["r²SCAN+rVV10 relaxation in a fixed cell, 7 runs (10 atoms, 180 k-points): from 6 s (1 step) to 19 s (4 steps) on 16 vCPUs (AMD EPYC), summing to 98 s.", "r²SCAN+rVV10 finite-difference Γ-point phonons with their ground state, 3 runs (10 atoms, 63 k-points): 59 to 72 s each on 16 vCPUs (Intel Xeon), summing to 3.2 min.", "Together these used 77 vCPU-minutes."]}}